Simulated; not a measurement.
{"formula": "NaYSi2O6", "space_group": "P2_1/c", "property": "Bader charges", "method": {"name": "r²SCAN, with Bader's analysis of the density", "program": "our DFT code", "known_error": "In our tests on over 100 crystals, our DFT code's and VASP's mean charges of an element differed by 0.01 e in the median, and by about 0.3 e at most, in perchlorates, where our DFT code's match a calculation with all the electrons."}, "notes": ["Sites are numbered by element in the order of the structure's list, and are given only where an element's atoms differ by 0.05 e or more.", "A Bader charge is not an oxidation state: in a salt it's usually smaller, and in an alloy it also counts how the atoms share the space.", "Our own script averages the atoms' charges, and gives any maximum of the density on a bond between two like atoms of a non-metal or metalloid to those atoms.", "The remaining notes are on the crystal's structure and ground state.", "The gap in r²SCAN is typically 20 to 30% too narrow, by our tests."], "structure": {"cell": {"a": 5.411, "b": 13.73, "c": 7.6, "beta": 109.7}, "sites": [["Na", "4e", 0.1347, 0.2287, 0.0519], ["Y", "4e", 0.0179, 0.5069, 0.752], ["Si", "4e", 0.4192, 0.637, 0.0673], ["Si", "4e", 0.4297, 0.6406, 0.6431], ["O", "4e", 0.2007, 0.5615, 0.0808], ["O", "4e", 0.2124, 0.5668, 0.5152], ["O", "4e", 0.2659, 0.1355, 0.8327], ["O", "4e", 0.2846, 0.1232, 0.3022], ["O", "4e", 0.3167, 0.7484, 0.0816], ["O", "4e", 0.3867, 0.6222, 0.8452]], "relaxed_in": "r²SCAN", "starting_structure": "a calculated one from the Materials Project"}, "values": {"mean_charges_e": {"Na": 0.9, "Y": 2.33, "Si": 3.32, "O": -1.65}, "charges_of_unlike_sites_e": {"O1": -1.6, "O2": -1.61, "O3": -1.63, "O4": -1.63, "O5": -1.71, "O6": -1.7}, "mean_basin_volumes_Å3": {"Na": 9.3, "Y": 12.4, "Si": 2.8, "O": 17.6}}, "ground_state": {"method": "r²SCAN", "program": "our DFT code", "energy_above_hull_meV_per_atom": 5, "magnetic_order": "none"}, "run_times": {"this_property": ["Our DFT code, r²SCAN single point with Bader charges (40 atoms, 80 k-points): 39 s on 16 vCPUs (AMD EPYC)."]}}